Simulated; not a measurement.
{"series": "Ions by the loss of X from Ti(NHMe2)X4, in the gas", "what_changes": "the ligand X", "about": "These values are gathered from the members' own records, and the series may have further members that aren't given here. A pair of members is compared in the methods that have both. The methods disagree on it if two put it in opposite orders, each by more than any stated margin, and it's otherwise too close to tell if one is within that margin. Signs are counted likewise. A percentage is null where the mean size is within the margin. Agreement between methods doesn't show that they're right.", "quantities": [{"quantity": "the threshold at 0 K of dissociative attachment, with the electron on what is lost, in eV"}, {"quantity": "the threshold at 0 K of dissociative ionisation, in eV", "methods_and_checks": ["A threshold is the least energy that an electron has to bring for the parts at rest, with no barrier or resonance calculated, and a negative one means that the step gives out energy. Single points in PySCF, in a triple-zeta basis with diffuse functions (quadruple zeta for CCSD(T)), on ωB97X-D3(BJ) structures, with a shared spin–orbit shift and, unless the value is vertical, zero-point energy. A member may never have been made. Each ion has the lowest form that any start reached. Other isomers weren't searched for, and may lie lower. The check that follows covers only the members that are marked as within it. On 16 measured thresholds of dissociative ionisation (of halomethanes, three hydrides and three carbonyls), ωB97M-V is off by a mean of 0.25 eV (2.1%), which passes the limit of 3% that was set beforehand, as do its trends."], "members": [{"member": "e⁻ + TiF4(NHMe2) → TiF3(NHMe2)⁺ + F + 2 e⁻ (X = F)", "ωB97M-V": 12.23, "PBE0-D3(BJ)": 12.07, "r²SCAN-D4": 12.24, "B2GP-PLYP-D3(BJ)": 12.18}, {"member": "e⁻ + Ti(OMe)4(NHMe2) → Ti(OMe)3(NHMe2)⁺ + OCH3 + 2 e⁻ (X = OMe, methoxo)", "ωB97M-V": 8.64, "PBE0-D3(BJ)": 8.43, "r²SCAN-D4": 8.5, "B2GP-PLYP-D3(BJ)": 8.56}], "agreement": {"margin": 0.05, "all methods": {"on_each_member's_sign": {"agree": 2, "disagree": 0}, "on_each_pair's_order": {"agree": 1, "disagree": 0}}, "PBE0-D3(BJ) against ωB97M-V": {"on_each_member's_sign": {"agree": 2, "disagree": 0}, "on_each_pair's_order": {"agree": 1, "disagree": 0}, "mean_difference": -0.185, "mean_absolute_difference_as_percent_of_the_mean_size": 1.8, "mean_absolute_difference_in_changes_between_members_as_percent_of_their_mean_size": 1.4}, "r²SCAN-D4 against ωB97M-V": {"on_each_member's_sign": {"agree": 2, "disagree": 0}, "on_each_pair's_order": {"agree": 1, "disagree": 0}, "mean_difference": -0.065, "mean_absolute_difference_as_percent_of_the_mean_size": 0.7, "mean_absolute_difference_in_changes_between_members_as_percent_of_their_mean_size": 4.2}, "B2GP-PLYP-D3(BJ) against ωB97M-V": {"on_each_member's_sign": {"agree": 2, "disagree": 0}, "on_each_pair's_order": {"agree": 1, "disagree": 0}, "mean_difference": -0.065, "mean_absolute_difference_as_percent_of_the_mean_size": 0.6, "mean_absolute_difference_in_changes_between_members_as_percent_of_their_mean_size": 0.8}}}, {"quantity": "the threshold at 0 K of dissociative attachment, with the electron on what remains, in eV"}]}